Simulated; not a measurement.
{"material": "amorphous Sb₃₅As₁₇Te₄₈", "family": "infrared chalcogenide glasses", "design": {"base": "Te", "second": "As", "second_percent": 17, "third": "Sb", "third_percent": 35, "fourth": null, "fourth_percent": 0}, "nominal_atomic_percent": {"As": 17.0, "Sb": 35.0, "Te": 48.0}, "method": "One cell of this glass, which learned potentials quenched from the melt and DFT then relaxed. One cell's values scatter about the glass's. The melts were cooled under a load, which was chosen to bring six trial glasses near their measured densities. So fast a quench leaves more disorder than a real glass has, and the composition may really crystallise or unmix. VASP then calculated the cells in r²SCAN+rVV10 at one k-point, without spin. A cell counts as relaxed if no force is over 0.15 eV/Å. A learned potential proposes how the ions follow a strain or a field, and directions in which it slides are pinned. That can leave one cell's modulus a fifth too high. The moduli are Voigt's averages, an upper bound. Neighbours are counted within 0.4 Å of the sum of their covalent radii but not across four-membered rings, and their means are over the atoms. The mean bond length averages each kind of bond's median. The formation energy is from the elements' crystals and molecules, whose runs had their own cutoff and k-meshes, with no correction. The electrons' responses are plain r²SCAN's. The spectrum is of independent electrons on a finer mesh, with the empty bands raised by HSE06's shift. Tauc's line is fitted where α is 100,000 to 400,000 per cm. The index is at 1550 nm, from that spectrum alone. The index leaves out the defects' absorption, below the Tauc gap or under 0.25 eV in r²SCAN. A nearly gapless cell's index can be a fifth from the others'.", "check_against_measurements": {"summary": "Against measurements on chalcogenide films and glasses, this method's mean error, and its root-mean-square error in a change, were: density 3% low and 4% (32 cases, and 1 with no value); Young's modulus 14% low and 20% (32 cases); index 7% high and 11% (18 cases); dielectric constant κ 4% high and 24% (8 cases, and 2 with no value); Tauc gap 22% low and 29% (27 cases). Over amorphous materials of all sorts, they were 1% high and 2% for 50 bond lengths, and 1% high and 13% for 53 coordination numbers. Between like materials the Tauc gap did no better than predicting no change. There were too few cases to judge dielectric constant κ. No formation energy or thermal conductivity was compared.", "properties": {"density": {"bar": "met", "least_change_taken_as_resolved": "10%"}, "Young's modulus": {"bar": "missed, with an error in a change of 20%, against a bar of 13% and 44% for predicting no change", "least_change_taken_as_resolved": "22%"}, "refractive index": {"bar": "missed, with an error in a change of 11%, against a bar of 3.5% and 22% for predicting no change", "least_change_taken_as_resolved": "13%"}, "mean bond length": {"bar": "missed, with an error in a change of 2.7% among films, against a bar of 2% and 22% for predicting no change", "least_change_taken_as_resolved": "4%"}, "mean coordination number": {"bar": "missed, with an error in a change of 13% (15% among films), against a bar of 10% and 69% for predicting no change", "least_change_taken_as_resolved": "17%"}}, "failed": {"Tauc gap, between like materials": "an error in a change of 29%, against a bar of 9% and 24% for predicting no change"}}, "atoms_in_the_cell": {"As": 17, "Sb": 35, "Te": 48}, "density_g_per_cm3": 5.819, "youngs_modulus_gpa": 23.902, "mean_coordination": 2.74, "mean_bond_length_angstrom": 2.816, "formation_energy_ev_per_atom": 0.05, "refractive_index": 4.839, "tauc_gap_ev": 0.537, "bulk_modulus_gpa": 18.592, "shear_modulus_gpa": 9.295, "hse06_gap_between_levels_at_gamma_ev": 0.271, "failures": ["It gave no response to a field. Its gap in r²SCAN is under 0.25 eV, which is too narrow for a finite field."], "structure_from_the_learned_potential": {"cubic_cell_side_angstrom": 14.771, "positions_angstrom": {"As": [[9.979, 12.795, 7.136], [11.674, 11.07, 7.424], [0.711, 9.624, 7.738], [7.967, 10.879, 0.086], [4.892, 3.682, 8.05], [8.999, 10.695, 12.601], [5.254, 5.25, 0.839], [3.865, 7.262, 0.903], [4.804, 2.073, 6.14], [10.758, 10.473, 9.646], [7.306, 11.149, 4.744], [11.572, 12.622, 10.637], [5.789, 3.728, 4.587], [6.712, 10.629, 11.741], [1.694, 8.798, 4.336], [7.826, 9.354, 6.344], [5.556, 1.77, 9.462]], "Sb": [[13.693, 1.746, 6.205], [2.237, 6.087, 10.135], [5.472, 13.166, 12.193], [11.901, 5.0, 13.535], [10.195, 3.484, 3.709], [10.547, 0.865, 1.803], [12.123, 6.061, 6.377], [5.951, 2.748, 11.917], [2.664, 13.268, 4.588], [13.159, 6.552, 0.921], [9.728, 11.044, 3.539], [13.178, 11.011, 2.926], [13.397, 0.387, 13.857], [10.942, 14.626, 8.935], [8.091, 2.273, 8.82], [7.082, 5.836, 2.751], [5.986, 9.671, 2.905], [9.192, 2.365, 14.481], [3.219, 9.474, 8.763], [10.788, 7.469, 12.513], [7.569, 1.927, 3.62], [1.973, 2.428, 6.278], [5.468, 12.837, 7.674], [5.824, 9.444, 13.926], [2.151, 6.052, 14.041], [9.6, 13.325, 12.311], [0.413, 10.946, 0.782], [10.451, 9.312, 5.793], [13.692, 0.004, 3.839], [13.051, 9.288, 10.776], [13.654, 2.802, 10.363], [7.821, 11.117, 8.34], [7.626, 6.101, 10.385], [1.893, 0.212, 11.073], [2.659, 6.447, 3.23]], "Te": [[14.441, 12.317, 5.139], [0.709, 4.734, 1.421], [11.355, 9.095, 0.346], [7.515, 0.768, 6.394], [14.702, 11.312, 9.609], [13.848, 5.459, 11.499], [5.382, 14.307, 4.025], [8.064, 7.04, 13.13], [12.904, 2.294, 1.227], [13.715, 14.583, 8.331], [4.859, 13.075, 1.459], [3.821, 12.427, 9.984], [1.076, 13.826, 0.484], [2.31, 14.447, 7.122], [4.791, 5.339, 11.677], [3.662, 6.819, 7.766], [8.784, 3.736, 11.471], [9.561, 4.821, 1.064], [0.629, 2.303, 12.587], [6.62, 2.05, 0.717], [11.086, 4.213, 8.303], [4.091, 10.844, 6.213], [3.832, 0.755, 13.039], [1.553, 0.84, 3.172], [9.82, 6.064, 4.806], [2.716, 8.508, 11.602], [7.735, 14.173, 10.332], [11.496, 1.479, 11.856], [1.213, 5.608, 5.955], [1.918, 2.976, 9.056], [10.427, 13.577, 4.676], [13.682, 4.586, 4.525], [10.815, 1.931, 6.297], [4.035, 3.575, 2.582], [7.324, 4.702, 7.458], [8.278, 8.246, 1.947], [7.342, 13.497, 0.275], [13.925, 8.433, 3.795], [12.61, 10.909, 13.429], [3.737, 11.37, 13.842], [11.361, 13.283, 0.501], [6.395, 9.038, 9.733], [0.141, 8.045, 14.072], [5.225, 7.405, 4.523], [14.418, 7.469, 8.794], [10.39, 6.864, 9.544], [0.596, 12.84, 12.55], [2.633, 10.416, 2.5]]}}, "structure_relaxed_by_dft": {"cubic_cell_side_angstrom": 14.929, "positions_angstrom": {"As": [[9.86, 13.127, 7.194], [11.568, 11.415, 7.561], [0.674, 9.628, 7.75], [8.037, 10.915, 0.236], [5.167, 3.917, 8.192], [9.099, 10.944, 12.918], [5.226, 5.127, 0.891], [3.89, 7.184, 0.913], [5.082, 2.153, 6.42], [10.594, 10.846, 9.769], [7.361, 11.167, 4.776], [11.502, 12.889, 10.841], [6.038, 3.711, 4.712], [6.82, 10.924, 11.991], [1.674, 8.805, 4.312], [7.827, 9.509, 6.555], [5.774, 2.117, 9.821]], "Sb": [[13.811, 1.635, 6.287], [2.555, 6.326, 10.316], [5.46, 13.423, 12.436], [12.04, 5.079, 13.539], [10.297, 3.52, 3.574], [10.763, 0.793, 1.75], [12.392, 6.247, 6.276], [6.169, 3.209, 12.242], [2.544, 13.407, 4.583], [13.316, 6.638, 0.785], [9.811, 10.992, 3.656], [13.246, 11.065, 2.831], [13.407, 0.045, 13.735], [10.989, 0.033, 9.207], [8.358, 2.442, 9.128], [7.136, 5.791, 2.701], [6.066, 9.663, 2.919], [9.08, 2.138, 14.687], [3.191, 9.693, 8.749], [10.997, 7.605, 12.528], [7.724, 1.796, 3.752], [2.047, 2.184, 6.519], [5.46, 13.058, 7.695], [5.973, 9.502, 14.057], [2.17, 5.886, 14.247], [9.577, 13.614, 12.618], [0.374, 10.931, 0.718], [10.459, 9.455, 6.057], [13.764, 14.886, 3.897], [13.049, 9.446, 10.76], [13.744, 2.804, 10.397], [7.853, 11.447, 8.391], [7.742, 6.475, 10.394], [1.996, 0.233, 10.969], [2.68, 6.433, 3.24]], "Te": [[14.437, 12.378, 5.096], [0.736, 4.697, 1.486], [11.669, 9.172, 0.122], [7.445, 0.844, 6.792], [14.748, 11.39, 9.549], [14.082, 5.402, 11.578], [5.311, 14.412, 4.283], [8.272, 7.306, 13.172], [13.055, 2.095, 0.749], [13.697, 14.679, 8.433], [4.852, 13.08, 1.671], [3.904, 12.646, 10.134], [1.005, 13.729, 0.124], [2.072, 14.348, 7.219], [5.041, 5.785, 12.029], [3.852, 7.065, 7.89], [8.897, 4.103, 11.573], [9.579, 4.701, 0.885], [0.447, 2.027, 12.633], [6.622, 1.863, 1.077], [11.222, 4.532, 8.26], [4.102, 10.982, 6.282], [3.864, 0.953, 12.948], [1.443, 0.796, 3.197], [10.17, 6.214, 4.552], [2.861, 8.703, 11.776], [7.593, 14.404, 10.658], [11.477, 1.614, 11.778], [1.314, 5.415, 6.064], [1.927, 2.984, 9.198], [10.36, 13.592, 4.673], [13.991, 4.548, 4.61], [11.0, 2.1, 6.314], [4.109, 3.567, 2.847], [7.604, 4.764, 7.594], [8.315, 8.197, 1.871], [7.328, 13.496, 0.472], [14.078, 8.494, 3.688], [13.094, 11.082, 13.404], [3.797, 11.34, 14.294], [11.325, 13.274, 0.459], [6.531, 9.351, 9.938], [0.231, 7.938, 14.003], [5.327, 7.394, 4.491], [14.738, 7.508, 9.082], [10.557, 7.122, 9.487], [0.868, 12.64, 12.363], [2.643, 10.483, 2.574]]}}, "run_times": ["melt and quench on a learned NEP in LAMMPS, and an anneal on PET-MAD-S 1.6, 6 runs (100 atoms): 1,143 to 1,389 s each on 4 vCPUs (AMD EPYC).", "r²SCAN+rVV10 relaxation in VASP, 6 runs (100 atoms): 602 to 2,817 s each on 16 vCPUs (AMD EPYC).", "r²SCAN response to a field in VASP, with no result, 2 runs: 127 to 162 s each on 16 vCPUs (AMD EPYC, Intel Xeon).", "r²SCAN+rVV10 elastic constants in VASP, 6 runs (100 atoms): 1,146 to 1,497 s each on 16 vCPUs (AMD EPYC).", "HSE06 levels in VASP, 4 runs (100 atoms): 198 to 243 s each on 16 vCPUs (AMD EPYC).", "r²SCAN optical spectrum in VASP, 4 runs (100 atoms): 750 to 806 s each on 16 vCPUs (AMD EPYC).", "r²SCAN response to a field in VASP, 2 runs (100 atoms): 3,206 to 4,928 s each on 16 vCPUs (AMD EPYC).", "r²SCAN+rVV10 force constants in VASP, 2 runs (100 atoms): 549 to 992 s each on 16 vCPUs (AMD EPYC)."]}